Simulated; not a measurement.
{"material": "amorphous SiO₂/largely crystalline HfO₂ with an oxide layer of 75% Al and 25% Sn", "family": "dipole layers between amorphous silica and largely crystalline hafnia", "design": {"dopant": "Sn", "codopant": "Al", "share": 75}, "added_cations_1e14_per_cm2": {"Al": 5.44, "Sn": 1.81}, "method": "Learned potentials made this structure. NEP89 quenched the two films, and PET-MAD relaxed them, and then, with every mass set to 25 u, melted the middle of the stack at 5000 K, held it at 3200 K for 4.5 ps, cooled it to 1400 K in 9 ps and then to 100 K, and relaxed it. r²SCAN at 500 eV (PAW, Γ point, dipole correction) then relaxed it for up to 12 steps, towards 0.12 eV/Å. Atoms tagged 0 stayed where the potentials put them, and those tagged 2 moved as one body. The undoped stacks' and crystalline oxides' values were calculated beforehand in the DFT code, with the same PAW files. A threshold shift is the vacuum step of a blank, which is the same stack with a layer of HfO₂, less this stack's.", "check_against_measurements": "This method missed its check: for six elements, differences between mean shifts were 0.32 V off, where 0.25 was allowed and predicting no change gives 0.44. That supports a large change's direction, and not its size. The other quantities are unchecked. Measured with Al alone, in other stacks: +40 mV for each 10¹⁴/cm² (Suarez-Segovia et al., IEEE Electron Device Letters), and +0.12 V for 0.56 nm of its oxide (Zheng et al., IEEE Transactions on Electron Devices, 2022). No measured shift was compared for Sn.", "limits": "There is no silicon channel, gate metal or fixed charge, and the layer was put at the interface by hand. The potentials have no explicit long-range electrostatics. PET-MAD's energies favour large dipoles more than r²SCAN's do, so it probably exaggerates differences between layers. The slab's free faces can set its gap. The melt's height is fixed by an assumed volume for each oxide, which the added thickness mostly repeats.", "note": "This is one small glass. Its step scatters from glass to glass by 0.6 to 1.2 V, depending on the layer, so only the mean of many is a prediction. A state's shares are as the DFT code divides it among the atoms, and another division would give other shares.", "zero_of_the_shifts": "The blank only adds HfO₂ to HfO₂, which should shift nothing, yet its vacuum step lies 0.26 ± 0.05 V from that of the stack with no layer, for an unknown cause. So the zero of these shifts is unsure by about that much, and those from the blank were mostly more negative than the measured ones. This layer's mean shift is negative from the blank and positive from the stack with no layer, so the calculation doesn't show which way it moves a threshold.", "threshold_shift_of_all_cells_V": {"mean": -0.05, "standard_error": 0.076, "cells": 117, "mean_from_the_stack_with_no_layer": 0.253}, "r2SCAN": {"vacuum_step_hafnia_less_silica_eV": -1.484, "slab_gap_eV": 3.431, "highest_filled_state_shares": {"Si": 0.01, "O": 0.96, "Hf": 0.01, "Sn": 0.0, "Al": 0.01}, "lowest_empty_state_shares": {"Si": 0.04, "O": 0.56, "Hf": 0.07, "Sn": 0.32, "Al": 0.02}, "threshold_shift_V": -0.658, "largest_force_left_eV_per_angstrom": 0.075, "dopants": {"Al": {"effective_coordination_number": 4.75, "oxygen_bond_angstrom": 1.844, "share_of_its_oxygens_on_Si": 0.21, "share_of_its_oxygens_on_Hf": 0.79}, "Sn": {"effective_coordination_number": 4.15, "oxygen_bond_angstrom": 1.996, "share_of_its_oxygens_on_Si": 0.44, "share_of_its_oxygens_on_Hf": 0.56}}, "Si_O_Si_bridges": 41, "oxygens_on_one_Si": 14, "O_O_bonds": 0}, "structure_from_the_learned_potentials": {"cell_angstrom": [10.5, 10.5, 29.0], "elements": "Si Si O O O Si O Si Si O O Si O O Si O O O O O O Si O O Si Si Si Si O O O Si O O O O Si O Si O O O O O Si O O O Si O O Si O Si O O Si O O O Si O Si O O O O O Si O Si O Hf O Hf O O O O O O O O O Hf Hf Hf Hf O O O O O O O Hf Hf Hf O O O O O Hf Hf O O O O Hf O Hf O O O Hf O Hf Hf O Hf O O Hf O O O O Hf Hf Hf O Hf O O O O O Hf O Hf O O O O O Sn Al O O O Al O O O Al Al O O Sn Al O Al O O", "tags": "110100111011100001001011010000100110001000000011011111000101111100111011111111111121212121222112112221222221222212122122121212212121112121111222111111111111111111111", "positions_angstrom": [[9.636, 4.864, 12.701], [5.801, 7.566, 9.705], [6.332, 1.3, 5.375], [1.992, 4.454, 16.217], [5.314, 8.679, 8.582], [4.929, 1.329, 6.229], [3.268, 0.044, 12.544], [7.565, 3.918, 10.665], [0.24, 9.957, 11.633], [9.841, 3.925, 7.102], [6.63, 5.172, 11.137], [6.858, 1.444, 12.119], [1.181, 3.361, 11.609], [1.359, 10.039, 5.622], [8.41, 9.022, 7.569], [3.289, 8.158, 5.802], [5.456, 6.79, 6.598], [8.853, 3.991, 11.624], [3.045, 9.826, 7.815], [9.927, 9.384, 7.14], [4.523, 6.704, 10.205], [8.284, 3.799, 7.564], [2.415, 1.483, 10.361], [7.996, 1.764, 13.211], [10.483, 0.13, 6.267], [0.156, 9.313, 14.632], [7.74, 1.018, 6.149], [6.879, 6.454, 7.293], [4.402, 2.863, 6.309], [0.426, 1.409, 7.137], [10.478, 1.03, 11.152], [3.821, 6.833, 6.581], [3.861, 0.31, 5.538], [5.855, 5.283, 16.411], [10.239, 3.943, 13.857], [8.003, 7.577, 6.964], [0.567, 2.962, 7.528], [3.082, 6.84, 8.059], [0.97, 2.192, 10.525], [7.867, 2.301, 7.136], [8.279, 9.181, 9.161], [9.19, 0.723, 5.396], [6.716, 6.516, 8.912], [3.444, 5.372, 5.955], [4.472, 10.071, 8.588], [1.948, 3.514, 6.954], [3.019, 2.252, 13.899], [4.215, 10.24, 10.16], [2.856, 9.693, 6.184], [0.23, 1.915, 15.406], [6.786, 2.552, 10.93], [3.481, 5.827, 9.291], [6.744, 8.112, 10.936], [6.353, 3.984, 15.474], [8.104, 3.951, 9.156], [0.556, 2.949, 9.146], [3.469, 4.04, 6.904], [9.135, 9.91, 14.628], [7.447, 10.14, 6.931], [4.91, 0.436, 17.903], [4.033, 1.032, 13.587], [1.593, 9.544, 10.795], [1.658, 4.924, 11.782], [0.252, 5.762, 11.935], [3.98, 4.497, 8.409], [5.157, 0.792, 7.762], [2.396, 5.394, 10.411], [7.218, 0.086, 11.296], [2.873, 0.053, 10.993], [7.414, 4.981, 6.868], [7.92, 9.272, 10.732], [8.558, 5.894, 13.484], [7.564, 6.635, 19.561], [5.537, 7.195, 13.802], [3.685, 1.403, 19.316], [4.578, 7.669, 17.816], [5.641, 2.761, 16.309], [9.184, 5.654, 19.134], [7.946, 3.705, 15.482], [9.952, 5.499, 16.294], [5.914, 5.526, 19.456], [7.546, 3.724, 18.298], [2.379, 9.66, 23.616], [5.762, 8.071, 20.046], [2.376, 2.976, 22.091], [5.426, 3.929, 18.224], [5.876, 8.225, 22.096], [8.698, 1.876, 15.049], [4.127, 6.821, 21.61], [0.783, 2.64, 17.978], [9.378, 9.656, 23.621], [7.626, 9.343, 21.804], [2.376, 1.6, 23.563], [0.932, 7.566, 17.663], [7.8, 7.579, 15.51], [4.129, 0.31, 23.188], [5.184, 7.234, 15.779], [9.643, 4.063, 17.846], [2.377, 6.85, 23.566], [0.627, 9.343, 21.801], [0.63, 6.822, 21.61], [9.43, 8.156, 19.955], [0.627, 4.093, 21.798], [5.877, 2.977, 22.091], [7.628, 0.309, 23.189], [2.375, 4.408, 23.617], [7.625, 6.823, 21.61], [1.938, 0.558, 18.834], [4.126, 1.572, 21.607], [7.627, 5.56, 23.19], [0.629, 1.571, 21.605], [9.377, 2.976, 22.09], [4.415, 0.383, 14.99], [5.878, 4.404, 23.62], [5.758, 2.538, 19.729], [4.127, 5.56, 23.192], [7.628, 1.572, 21.606], [5.883, 9.184, 18.299], [0.628, 5.559, 23.189], [9.378, 6.847, 23.564], [7.932, 1.894, 19.215], [4.127, 4.094, 21.803], [2.371, 7.628, 19.984], [9.377, 8.226, 22.095], [9.562, 2.892, 19.944], [4.13, 9.346, 21.799], [9.377, 1.596, 23.559], [0.948, 4.984, 18.676], [2.378, 8.226, 22.094], [0.29, 0.657, 17.176], [0.628, 0.31, 23.187], [3.603, 5.047, 18.564], [4.114, 6.718, 19.492], [7.235, 0.646, 15.786], [5.876, 9.654, 23.625], [0.127, 7.602, 14.83], [9.378, 4.406, 23.618], [2.26, 2.804, 20.028], [1.592, 3.406, 14.506], [5.406, 1.434, 12.806], [0.534, 6.806, 19.398], [5.878, 1.594, 23.558], [7.628, 4.094, 21.801], [5.874, 6.845, 23.566], [9.882, 0.474, 19.25], [6.042, 9.082, 16.284], [1.464, 6.483, 16.13], [0.668, 1.749, 19.725], [1.076, 9.904, 15.811], [3.664, 2.744, 17.903], [0.692, 9.72, 13.162], [7.909, 9.362, 15.853], [8.993, 1.978, 17.342], [3.256, 7.032, 15.548], [7.603, 8.062, 18.224], [2.23, 3.855, 18.137], [9.122, 6.584, 15.138], [5.889, 4.254, 13.956], [9.224, 9.724, 17.136], [6.524, 5.824, 12.948], [5.514, 0.893, 16.196], [2.316, 4.898, 13.25], [8.858, 9.483, 18.84], [7.329, 10.454, 19.093], [9.379, 9.084, 11.426]]}, "structure_after_r2SCAN": {"cell_angstrom": [10.5, 10.5, 29.0], "elements": "Si Si O O O Si O Si Si O O Si O O Si O O O O O O Si O O Si Si Si Si O O O Si O O O O Si O Si O O O O O Si O O O Si O O Si O Si O O Si O O O Si O Si O O O O O Si O Si O Hf O Hf O O O O O O O O O Hf Hf Hf Hf O O O O O O O Hf Hf Hf O O O O O Hf Hf O O O O Hf O Hf O O O Hf O Hf Hf O Hf O O Hf O O O O Hf Hf Hf O Hf O O O O O Hf O Hf O O O O O Sn Al O O O Al O O O Al Al O O Sn Al O Al O O", "tags": "110100111011100001001011010000100110001000000011011111000101111100111011111111111121212121222112112221222221222212122122121212212121112121111222111111111111111111111", "positions_angstrom": [[9.589, 4.963, 12.662], [5.8, 7.566, 9.698], [6.332, 1.3, 5.375], [1.979, 4.643, 16.158], [5.314, 8.679, 8.582], [4.929, 1.329, 6.229], [3.263, 0.076, 12.548], [7.53, 3.944, 10.649], [0.23, 10.023, 11.592], [9.841, 3.925, 7.102], [6.578, 5.192, 11.092], [6.827, 1.486, 12.088], [1.144, 3.42, 11.607], [1.359, 10.039, 5.622], [8.41, 9.022, 7.569], [3.289, 8.158, 5.802], [5.456, 6.79, 6.598], [8.798, 4.051, 11.629], [3.045, 9.826, 7.815], [9.927, 9.384, 7.14], [4.522, 6.705, 10.203], [8.284, 3.799, 7.564], [2.427, 1.538, 10.403], [7.951, 1.863, 13.173], [10.483, 0.13, 6.267], [0.16, 9.506, 14.59], [7.74, 1.018, 6.149], [6.879, 6.454, 7.293], [4.402, 2.863, 6.309], [0.426, 1.409, 7.137], [10.449, 1.079, 11.097], [3.821, 6.833, 6.581], [3.861, 0.31, 5.538], [5.838, 5.502, 16.303], [10.206, 4.065, 13.83], [8.003, 7.577, 6.964], [0.567, 2.962, 7.528], [3.082, 6.84, 8.059], [0.974, 2.234, 10.529], [7.867, 2.301, 7.136], [8.279, 9.181, 9.161], [9.19, 0.723, 5.396], [6.716, 6.516, 8.912], [3.444, 5.372, 5.955], [4.472, 10.071, 8.588], [1.948, 3.514, 6.954], [2.97, 2.37, 13.801], [4.204, 10.259, 10.154], [2.856, 9.693, 6.184], [0.248, 2.074, 15.351], [6.763, 2.566, 10.879], [3.481, 5.83, 9.283], [6.75, 8.111, 10.935], [6.322, 4.187, 15.38], [8.104, 3.951, 9.156], [0.556, 2.949, 9.146], [3.469, 4.04, 6.904], [9.15, 10.137, 14.586], [7.447, 10.14, 6.931], [4.882, 0.679, 17.832], [3.989, 1.14, 13.545], [1.586, 9.592, 10.771], [1.609, 4.991, 11.739], [0.2, 5.827, 11.855], [3.98, 4.497, 8.409], [5.157, 0.792, 7.762], [2.365, 5.419, 10.371], [7.205, 0.098, 11.312], [2.872, 0.09, 10.995], [7.414, 4.981, 6.868], [7.916, 9.293, 10.731], [8.534, 6.042, 13.407], [7.535, 6.898, 19.462], [5.539, 7.355, 13.718], [3.654, 1.639, 19.231], [4.547, 7.886, 17.704], [5.597, 2.981, 16.227], [9.132, 5.912, 18.994], [7.907, 3.883, 15.385], [9.945, 5.701, 16.176], [5.894, 5.782, 19.337], [7.513, 3.938, 18.202], [2.336, 9.917, 23.516], [5.709, 8.334, 19.941], [2.334, 3.232, 21.99], [5.396, 4.17, 18.139], [5.834, 8.481, 21.996], [8.701, 2.06, 14.988], [4.084, 7.078, 21.51], [0.754, 2.872, 17.894], [9.336, 9.913, 23.52], [7.584, 9.6, 21.703], [2.334, 1.856, 23.463], [0.947, 7.758, 17.554], [7.819, 7.806, 15.412], [4.086, 0.567, 23.088], [5.144, 7.444, 15.68], [9.615, 4.289, 17.76], [2.335, 7.107, 23.465], [0.585, 9.6, 21.7], [0.587, 7.079, 21.509], [9.39, 8.403, 19.857], [0.584, 4.35, 21.697], [5.834, 3.233, 21.99], [7.586, 0.566, 23.089], [2.332, 4.665, 23.517], [7.583, 7.08, 21.51], [1.894, 0.792, 18.752], [4.083, 1.829, 21.506], [7.585, 5.816, 23.089], [0.587, 1.828, 21.504], [9.335, 3.232, 21.99], [4.355, 0.572, 14.987], [5.836, 4.661, 23.519], [5.702, 2.79, 19.647], [4.084, 5.816, 23.091], [7.586, 1.828, 21.506], [5.843, 9.416, 18.184], [0.585, 5.816, 23.088], [9.335, 7.103, 23.463], [7.911, 2.12, 19.114], [4.085, 4.351, 21.702], [2.333, 7.867, 19.879], [9.335, 8.482, 21.994], [9.534, 3.152, 19.84], [4.088, 9.603, 21.699], [9.335, 1.852, 23.459], [0.905, 5.213, 18.609], [2.336, 8.483, 21.993], [0.309, 0.856, 17.117], [0.586, 0.567, 23.086], [3.566, 5.284, 18.49], [4.077, 6.963, 19.392], [7.214, 0.857, 15.741], [5.834, 9.91, 23.524], [0.118, 7.8, 14.737], [9.335, 4.663, 23.517], [2.221, 3.056, 19.925], [1.58, 3.548, 14.472], [5.37, 1.5, 12.763], [0.498, 7.048, 19.291], [5.836, 1.851, 23.457], [7.585, 4.351, 21.7], [5.832, 7.102, 23.465], [9.828, 0.725, 19.192], [6.021, 9.288, 16.184], [1.439, 6.662, 16.021], [0.623, 2.003, 19.636], [1.089, 10.079, 15.765], [3.631, 2.977, 17.825], [0.696, 9.886, 13.121], [7.906, 9.57, 15.786], [8.98, 2.199, 17.247], [3.224, 7.206, 15.429], [7.57, 8.317, 18.124], [2.197, 4.082, 18.081], [9.113, 6.79, 15.028], [5.85, 4.424, 13.862], [9.231, 9.941, 17.071], [6.497, 5.982, 12.842], [5.496, 1.128, 16.13], [2.265, 5.029, 13.206], [8.815, 9.733, 18.759], [7.291, 10.695, 18.985], [9.381, 9.122, 11.418]]}, "run_times": ["melt and quench of 2 cells with the learned potential PET-MAD, 64 runs (165 atoms): 2,051 to 6,573 s each on 4 vCPUs (AMD EPYC, Intel Xeon).", "r²SCAN relaxation, 127 runs (165 atoms): 98 to 1,062 s each on 16 vCPUs (AMD EPYC, Intel Xeon).", "HSE06 single point, 3 runs (165 atoms): 389 to 684 s each on 16 vCPUs (AMD EPYC)."]}